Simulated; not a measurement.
{"formula": "Ca2TaIr4Ge3", "space_group": "P-4m2", "property": "plasma frequency and Fermi velocity", "method": {"name": "r²SCAN", "program": "The DFT code and BoltzTraP2 26.3.1", "known_error": "In our tests on 28 metals, its plasma frequencies missed the measured ones by 13% in the median and were mostly too high, most of all in the magnets Fe and FeSn, at 1.7 and 2.6 times the measured."}, "notes": ["BoltzTraP2 interpolated the bands from 126 irreducible k-points. The sums over the Fermi surface are at 300 K, without spin–orbit coupling. The plasma frequency is Drude's, unscreened. All electrons are taken to have one mean free path λ, which isn't calculated. Correlations that make electrons heavier are left out."], "structure": {"cell": {"a": 4.143, "c": 10.705}, "sites": [["Ca", "2g", 0, 0.5, 0.2645], ["Ta", "1a", 0, 0, 0], ["Ir", "1c", 0.5, 0.5, 0.5], ["Ir", "1d", 0, 0, 0.5], ["Ir", "2g", 0, 0.5, 0.8614], ["Ge", "1b", 0.5, 0.5, 0], ["Ge", "2g", 0, 0.5, 0.6265]], "relaxed_in": "r²SCAN", "starting_structure": "a calculated one from the Alexandria database"}, "values": {"plasma_frequency_eV": 2.7, "rms_fermi_velocity_1e5_m_per_s": 2.96, "resistivity_times_mean_free_path_1e-16_ohm_m2": 22.7, "lowest_plasma_frequency_eV": 1.34, "highest_plasma_frequency_eV": 3.17, "resistivity_times_mean_free_path_along_best_axis_1e-16_ohm_m2": 16.5, "resistivity_times_mean_free_path_along_worst_axis_1e-16_ohm_m2": 90.3}, "ground_state": {"method": "r²SCAN", "program": "dft", "energy_above_hull_meV_per_atom": 41, "magnetic_order": "none"}, "notes_on_the_results": {"notes": ["The plasma frequency is 3.17 eV in the ab plane and 1.34 along c, with a root mean square of 2.70. On their own k-mesh, these sums have 0.58 states per eV and atom at the Fermi level.", "The resistivity times λ is 16.5 × 10⁻¹⁶ Ω m² in the ab plane and 90.3 along c, with a harmonic mean of 22.7."]}, "run_times": {"this_property": ["r²SCAN single point with band energies (10 atoms, 256 k-points, bands at 50 k-points): 26 s on 4 vCPUs (AMD EPYC).", "r²SCAN single point with band energies, 2 runs (10 atoms, 256 k-points): 11 s (bands at 126 k-points) and 25 s (bands at 320 k-points) on 16 vCPUs (AMD EPYC).", "BoltzTraP2, band interpolation and Boltzmann transport, 2 runs (10 atoms, 7 bands): 3 s (50 irreducible k-points) and 3 s (126 irreducible k-points) on 4 vCPUs (Intel Xeon).", "Together these used 12 vCPU-minutes."]}}